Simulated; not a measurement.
{"formula": "Li3AlF6", "space_group": "Pna2_1", "property": "doping limits", "method": {"name": "r²SCAN supercells of the charged native defects, at one k-point, corrected for their size, and set against HSE06's band edges", "program": "VASP 6.6.1, with our DFT code for the band edges and the permittivity, and pydefect 0.10.1 for the correction", "known_error": "Where two crystals' limits differed by 0.75 eV or more, the one with the lower value had reached the higher measured carrier density in 26 of 26 p-type pairs, mostly against three oxides, and 36 of 47 n-type ones, and in wide gaps the limits can be too hopeful by 0.7 eV or more."}, "notes": ["The limits are from vacancies of Li, Al and F; the vacancy of a whole AlF₆ ion; interstitial Li, Al and F; the antisites F on Li, F on Al, Li on F, Al on F, Al on Li and Li on Al. Of the sites of F, only three were calculated. Net charges are in brackets, with any spin. With its electrons paired, each is taken at its usual charges, or, if it has none, at growing charges of both signs, up to one that is too great for it, and beyond 4 only as far as its ions' full charges lead. Unpaired electrons are tried where one of those states has a level for them. A listed state needn't be the defect's stable one anywhere in the gap, and at a high charge may include carriers that the host traps beside it. No molecular ion was calculated as an interstitial. The supercell has 80 atoms, and its images lie 9.5 Å apart. There, at one mean-value k-point, away from Γ, VASP relaxed 124 defect structures with PBEsol, and then, with r²SCAN, each defect's best at each charge that it held. A relaxation stops, often at its first step in the second functional, once it is predicted to gain under 4 meV more in the first or 8 meV in the second, and that gain is counted. One that runs out of steps may have up to 50 meV left. The size correction (after Kumagai and Oba) uses a static permittivity of 6.8 to 7.7 by axis.", "A limit is the Fermi level at which the first of these native defects costs nothing, and says nothing of whether a dopant dissolves or is shallow. The growth may be as rich in F as the element is at 0 K, and isn't limited by the hot gas.", "The remaining notes are on the crystal's structure and ground state.", "The gap of a halide in r²SCAN is typically 25 to 35% too narrow, by our tests."], "caution": "Some of these results are doubtful; see the notes after them.", "values": {"host_band_gap_eV": 10.7, "p_type_limit_above_valence_band_eV": 1.06, "n_type_limit_below_conduction_band_eV": null, "growth_for_these_limits": "the best for each doping", "are_only_lower_bounds": true}, "structure": {"cell": {"a": 9.433, "b": 8.188, "c": 4.853}, "sites": [["Li", "4a", 0.1041, 0.0474, 0], ["Li", "4a", 0.1253, 0.6452, 0.4892], ["Li", "4a", 0.1464, 0.4517, 0.994], ["Al", "4a", 0.1285, 0.2597, 0.496], ["F", "4a", 0.0127, 0.4101, 0.6645], ["F", "4a", 0.0241, 0.257, 0.1847], ["F", "4a", 0.0279, 0.0971, 0.6445], ["F", "4a", 0.2255, 0.4334, 0.356], ["F", "4a", 0.237, 0.2659, 0.8009], ["F", "4a", 0.2458, 0.1173, 0.3221]], "relaxed_in": "r²SCAN", "starting_structure": "a calculated one from the Materials Project"}, "ground_state": {"method": "r²SCAN", "program": "our DFT code", "energy_above_hull_meV_per_atom": 0, "magnetic_order": "none"}, "notes_on_the_results": {"notes": ["Aligned by the mean electrostatic potential, HSE06's valence-band top lies 1.13 eV below r²SCAN's, and its conduction-band bottom 0.28 eV above r²SCAN's, whose gap is 9.29 eV with the supercell's settings. The chemical potentials are bounded by the crystal's competing phases, calculated in our DFT code with r²SCAN at 0 K. Any lower form of its own formula is ignored.", "p-type limit: 1.06 eV, counted from the valence-band top into the gap. With the Fermi level there, interstitial Li (+) costs nothing. This is in the growth that favours p-type doping most, with chemical potentials, counted from the elements at 0 K, of −6.42 eV for Li, −15.48 eV for Al and 0.00 eV for F, in equilibrium with F₂ and solid AlF₃ from the Materials Project.", "In that growth, with the Fermi level at the valence-band top, the formation energies, in the order in which the donors would pin it, are −1.06 eV for interstitial Li (+), −1.35 eV for Al on Li (2+), −0.77 eV for Li on F (2+), −0.29 eV for interstitial F (+), −0.28 eV for the F vacancy (+), −0.64 eV for interstitial Al (3+), −0.16 eV for the AlF₆ vacancy (3+), 0.19 eV for Al on F (4+), 1.83 eV for F on Al (+, spin 3/2), 5.96 eV for Al on F (3+, spin 1/2), 6.56 eV for the AlF₆ vacancy (2+, spin 1/2), 7.24 eV for interstitial Al (2+, spin 1/2), 10.69 eV for Al on F (2+), 6.09 eV for Li on F (+, spin 1/2), 7.39 eV for Al on Li (+, spin 1/2) and 19.08 eV for Al on F (+, spin 1/2). For a lower form of Al on F (4+) there is only a rough estimate from PBEsol, by which it would pin the Fermi level later. Interstitial Li (+) has 6 F at 1.92 to 2.11 Å.", "n-type limit: not settled, since a calculation gave no energy for the F vacancy (−), which might pin first. The structures that did settle put it at 2.75 eV or more, counted from the conduction-band bottom into the gap. With the Fermi level at that value, the Li vacancy (−) costs nothing. This is with chemical potentials, counted from the elements at 0 K, of −1.11 eV for Li, 0.00 eV for Al and −5.24 eV for F, in equilibrium with elemental Al and solid LiF from the Materials Project.", "In that growth, with the Fermi level at the conduction-band bottom, the formation energies, in the order in which the acceptors would pin it, are −2.75 eV for the Li vacancy (−), −4.25 eV for Li on Al (2−), −3.53 eV for F on Li (2−), −5.60 eV for F on Al (4−), −4.13 eV for the Al vacancy (3−), −1.30 eV for interstitial F (−), −0.08 eV for F on Al (3−, spin 1/2), 2.25 eV for Al on F (4−), 2.33 eV for Al on F (3−, spin 1/2), 1.92 eV for Li on F (2−), 2.55 eV for the Al vacancy (2−, spin 1/2), 3.08 eV for Al on F (2−), 3.48 eV for F on Li (−, spin 1/2), 3.50 eV for Li on F (−, spin 1/2), 3.68 eV for Li on Al (−, spin 1/2), 8.08 eV for F on Al (2−) and 4.27 eV for Al on F (−, spin 1/2). For F on Al (−), Li on F (4−), a lower form of Al on F (2−) and a lower form of Al on F (4−) there is only a rough estimate from PBEsol, by which each would pin the Fermi level later. Around the Li vacancy (−), its 5 nearest F (at first 1.87 to 2.09 Å away) move about 0.1 Å outwards.", "HSE06 often falls short in a gap this wide. DD-RSH-CAM, a hybrid whose exact exchange follows the crystal's screening in r²SCAN, puts the band edges 15.6 eV apart, by our DFT code and without spin–orbit coupling. With its edges in place of HSE06's, the same defects would give a p-type limit of 4.67 eV. That can't be trusted across so large a difference, but the limits from HSE06 are probably too hopeful.", "F on Li (2+), F on Li (+), F on Al (2+), Li on F (4+) and Li on F (3+) are left out, since each doesn't hold that charge here, and takes electrons from the valence band or from distant atoms. F on Li (4−) and F on Li (3−) are left out, since each doesn't hold that charge here, and gives electrons to the conduction band or to distant atoms. Whether a defect holds a charge was tested only in PBEsol or r²SCAN, so a state that is left out might be held with the Fermi level between r²SCAN's band edge and HSE06's. The p-type limit lies beyond r²SCAN's own band edge, so such a state could pin the Fermi level sooner.", "A self-trapped hole in the perfect crystal, which isn't counted here, costs nothing with the Fermi level 2.03 eV above the valence-band top, so by this method it pins the Fermi level there first.", "Another form of this crystal is 2 meV per atom lower, so this one may be unstable to a distortion that this supercell can't hold."]}, "run_times": {"this_property": ["Our DFT code, r²SCAN single point (40 atoms, 45 k-points): 24 s on 4 vCPUs (Intel Xeon).", "Our DFT code, HSE06 single point (40 atoms, 16 k-points): 1.8 min on 16 vCPUs (AMD EPYC).", "Our DFT code, r²SCAN single point with band energies (40 atoms, 54 k-points, bands at 4 k-points): 10 s on 16 vCPUs (AMD EPYC).", "Our DFT code, r²SCAN DFPT Γ-point phonons, permittivity and Born charges with their ground state (40 atoms, 45 k-points, further k-points of its own for the field's response): 2.6 min on 16 vCPUs (AMD EPYC).", "pydefect, finite-size charge corrections, 156 runs: 2 to 4 s each on 4 vCPUs, summing to 5.8 min.", "Our DFT code, r²SCAN DFPT permittivity and Born charges with their ground state (40 atoms, 45 k-points, further k-points of its own for the field's response): 13 s on 16 vCPUs (AMD EPYC).", "Our DFT code, RPA@r²SCAN dielectric matrix at one q-point with its ground state (40 atoms, 2 k-points, 1,564 empty bands, 150 eV screening cutoff): 82 s on 16 vCPUs (Intel Xeon).", "Our DFT code, DD-RSH-CAM single point (40 atoms, 16 k-points): 1.8 min on 16 vCPUs (AMD EPYC).", "Its runs, timed or not, include those on the perfect crystal, and any on an element, but not those behind its hull of competing phases."]}}